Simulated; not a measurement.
{"formula": "Sr2CaBiO6", "space_group": "R-3", "property": "plasma frequency and Fermi velocity", "method": {"name": "r²SCAN", "program": "The DFT code and BoltzTraP2 26.3.1", "known_error": "In our tests on 28 metals, its plasma frequencies missed the measured ones by 13% in the median and were mostly too high, most of all in the magnets Fe and FeSn, at 1.7 and 2.6 times the measured."}, "notes": ["BoltzTraP2 interpolated the bands from 1784 irreducible k-points. The sums over the Fermi surface are at 300 K, without spin–orbit coupling. The plasma frequency is Drude's, unscreened. All electrons are taken to have one mean free path λ, which isn't calculated. Correlations that make electrons heavier are left out.", "These are the figures of the magnetic order that is given, and can change much with that order.", "The remaining notes are on the crystal's structure and ground state.", "r²SCAN can give a metal moments that are too large, or that the real one lacks, and can choose the wrong order."], "caution": "The crystal's structure or ground state is in some doubt; see the notes after the results.", "structure": {"cell": {"a": 6.057, "c": 14.346}, "sites": [["Sr", "6c", 0, 0, 0.2582], ["Ca", "3a", 0, 0, 0], ["Bi", "3b", 0, 0, 0.5], ["O", "18f", 0.0235, 0.4238, 0.2499]], "relaxed_in": "r²SCAN", "starting_structure": "a calculated one from the Open Quantum Materials Database"}, "values": {"plasma_frequency_eV": 1.24, "rms_fermi_velocity_1e5_m_per_s": 1.18, "resistivity_times_mean_free_path_1e-16_ohm_m2": 40.5, "lowest_plasma_frequency_eV": 1.18, "highest_plasma_frequency_eV": 1.35, "resistivity_times_mean_free_path_along_best_axis_1e-16_ohm_m2": 36.1, "resistivity_times_mean_free_path_along_worst_axis_1e-16_ohm_m2": 43.2, "spin_polarisation_of_current_percent": -100}, "ground_state": {"method": "r²SCAN", "program": "dft", "energy_above_hull_meV_per_atom": 98, "magnetic_order": "ferromagnetic"}, "notes_on_the_results": {"notes": ["The plasma frequency is 1.18 eV in the ab plane and 1.35 along c, with a root mean square of 1.24.", "The resistivity times λ is 43.2 × 10⁻¹⁶ Ω m² in the ab plane and 36.1 along c, with a harmonic mean of 40.5.", "The mean plasma frequency is 0.01 eV for the majority spin and 1.24 eV for the minority spin, which add in squares. In these sums the two spins have 0.00 and 0.64 states per eV and atom. With one relaxation time, the current's spin polarisation is 100%, in favour of the minority spin.", "The remaining notes are on the crystal's structure and ground state.", "The crystal's carriers and moments are those of holes in its anions' p bands. A functional without exact exchange spreads such holes too far, and so can a hybrid on the same symmetric structure. A real crystal would probably trap them, on single anions or in bonds between two, and not be a magnetic metal."]}, "run_times": {"this_property": ["r²SCAN single point with band energies, 8 runs (10 atoms, 640 k-points, spin-polarised): from 26 s (bands at 690 k-points) to 53 s (bands at 226 k-points) on 16 vCPUs (Intel Xeon), summing to 4.9 min.", "BoltzTraP2, band interpolation and Boltzmann transport, 4 runs (10 atoms, 11 bands): from 6 s (90 irreducible k-points) to 21 s (1,784 irreducible k-points) on 4 vCPUs (Intel Xeon), summing to 43 s.", "Together these used 81 vCPU-minutes."]}}